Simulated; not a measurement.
{"formula": "BaYMn2O5", "space_group": "P4/mmm", "property": "optical response and colour of a metal", "method": {"name": "r²SCAN+U (U = 1.7 eV on Mn)", "program": "dft", "known_error": "In our tests on 21 metals, its reflectance near 633 nm missed the measured one by 4 percentage points in the median, but by 19 to 28 in copper, TiN and AuAl₂, and in an earlier test by 38 in VN."}, "notes": ["The spectrum is that of independent particles, without local fields or spin–orbit coupling. The free electrons' damping isn't calculated, but taken as 0.1 eV. The transitions between bands are smeared by 0.1 eV, and their lifetimes, which would smooth peaks and dips, are left out.", "A reflectance is a flat surface's at normal incidence, and the colour is that of its mirror reflection in daylight. They and ε are means over polarisations. The film is free-standing and has that mean ε, and the sunlight is AM1.5G. The sphere is far smaller than the wavelength, and a value for a range is a mean over photon energy. The dip is the lowest clear local minimum from 390 to 750 nm, and its place is only rough.", "These are the figures of the magnetic order that is given, and can change much with that order. The plasma energy and colour can be far off if the moments are false.", "The lowest plasmon is taken as the first energy at which ε₁ rises through zero with an ε₂ under 2, or under 5 if that zero is sharp. The strongest peak of energy loss can lie far higher.", "The remaining notes are on the crystal's structure and ground state.", "A measured crystal that otherwise matches it is reported with a distortion to a lower symmetry, which the calculated one lacks.", "r²SCAN+U can choose the wrong magnetic order, or give one to a crystal that really has none."], "caution": "The crystal's structure or ground state is in some doubt; see the notes after the results.", "values": {"unscreened_plasma_energy_of_free_electrons_eV": 2.67, "least_unscreened_plasma_energy_over_polarisations_eV": 0.03, "polarisation_of_plasmon_and_onset": "across c", "lowest_plasmon_eV": 1.49, "interband_onset_eV": 3.24, "width_of_clear_window_above_plasmon_eV": 1.75, "reflectance_percent": {"450 nm": 13, "550 nm": 10, "633 nm": 7, "650 nm": 7}, "permittivity_at_633_nm": {"ε1": 3.1, "ε2": 0.16}, "dip_in_reflectance": {"wavelength_nm": 720, "reflectance_percent": 5}, "interband_ε2": {"0.5 eV": 0.0, "0.75 eV": 0.0, "1 eV": 0.0, "1.25 eV": 0.03, "1.5 eV": 0.22, "2 eV": 0.06, "3 eV": 0.5, "5 eV": 1.3}, "colour_CIELAB": {"L*": 38, "a*": -4, "b*": -8, "C*": 9}, "sunlight_absorbed_by_an_opaque_piece_percent": 73, "daylight_through_a_10_nm_film_percent": 95, "width_of_hyperbolic_range_eV": 1.09, "absorption_of_a_small_sphere_in_water_um2_per_um3": {"400 to 700 nm": 1.9, "700 to 1350 nm": 19}, "mean_interband_ε2_from_800_to_2500_nm": 0.04}, "structure": {"cell": {"a": 3.933, "c": 7.602}, "sites": [["Ba", "1a", 0, 0, 0], ["Y", "1b", 0, 0, 0.5], ["Mn", "2h", 0.5, 0.5, 0.268], ["O", "1c", 0.5, 0.5, 0], ["O", "4i", 0, 0.5, 0.3154]], "relaxed_in": "r²SCAN+U (U = 1.7 eV on Mn)", "starting_structure": "a calculated one from the Materials Project"}, "ground_state": {"method": "r²SCAN+U", "program": "dft", "energy_above_hull_meV_per_atom": 0, "magnetic_order": "antiferromagnetic", "kind_of_order_is_decided_in_this_method": false}, "notes_on_the_results": {"notes": ["The free electrons' plasma energy is 2.67 eV (3.3 across c and 0.0 along c). The plasmon is given for light polarised across c, where the crystal conducts best. With the transitions between bands, the lowest plasmon lies at 1.49 eV, where that polarisation's ε₁ rises through zero and ε₂, with the free electrons' part, is 0.62. By axis, the lowest plasmons are: 1.49 eV across c and none under 8 eV along c.", "Up to 8 eV, the mean ε₂ of the transitions between bands has local peaks of 0.22 at 1.5 eV, 3.2 at 3.9 eV, 3.5 at 5.4 eV and 3.7 at 6.7 eV. For light polarised across c, the ε₂ of the transitions between bands first reaches 1 at 3.24 eV. It stays under 1 from the plasmon up to 3.24 eV, which is a clear window of 1.75 eV.", "At 633 nm, by axis, ε is 2.1 + 0.21i across c and 5.2 + 0.05i along c. Depending on the polarisation, it reflects 3% across c and 15% along c, a contrast of 12 points.", "Between 0.5 and 5 eV, a small sphere of it in water absorbs with its most prominent peak at 1.14 eV, where its cross-section for each volume is 110 μm² per μm³ and ε is −3.4 + 0.72i for the polarisation that absorbs most. The sphere's plasmon needs ε₁ near −3.5 and a small ε₂.", "From 0.3 eV, the lowest energy that is looked at, to 1.39 eV the crystal is hyperbolic: ε₁ is negative for one polarisation and positive for another, and in both larger in size than ε₂. The loss matters least at 0.87 eV, where ε is −9.3 + 1.6i across c and 4.8 + 0.00i along c. Its upper end is set by the negative ε₁, where ε is −0.55 + 0.62i across c.", "The remaining notes are on the crystal's structure and ground state.", "The Mn ions lie on a symmetry axis and, by a rough count from the net moment, may have their d level partly filled, and no run started from a Jahn–Teller distortion that alternates from ion to ion. So r²SCAN+U could have missed a gap that needs such a distortion, or an order of the orbitals or charges.", "The crystal comes out as a metal with its U, which suits insulators: a U favours moments, and an order of charges or orbitals that would open a gap can be missed."]}, "run_times": {"this_property": ["r²SCAN+U single point with independent-particle optics (9 atoms, 810 k-points, 58 empty bands, spin-polarised): 42 min on 4 vCPUs (AMD EPYC)."]}}